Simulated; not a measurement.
{"formula": "MgVSi2O6", "space_group": "C2/c", "property": "refractive index and optical absorption", "method": {"name": "r²SCAN+U by independent particles, moved to HSE06's gap, without excitons, local fields, phonons or spin–orbit coupling", "program": "dft", "known_error": "We have no test on magnets, and in our tests on 54 other crystals with direct gaps over 1.2 eV, it missed the refractive index measured below the gap by 3% on average."}, "notes": ["In a magnet one shift for all transitions is crude, and those within an ion's own shell, which colour many such crystals, are missing.", "The onsets share the error of HSE06's gap. In our tests on seven magnetic oxides of Ti or V, HSE06's gap was 0.9 to 2.2 eV wider than the measured one.", "The remaining notes are on the crystal's structure and ground state.", "In our tests on oxides, the gap in r²SCAN with a U missed measured ones by 0.5 eV on average, and was about as often too wide as too narrow.", "r²SCAN+U can choose the wrong magnetic order, or give one to a crystal that really has none."], "caution": "The crystal's structure or ground state is in some doubt; see the notes after the results.", "values": {"refractive_index_at_long_wavelengths": 1.7, "electronic_permittivity": 2.88, "refractive_index_at_589_nm": 1.71, "refractive_index_at_589_nm_by_polarisation": {"at 17° from b": 1.7, "at 32° from a": 1.7, "at 49° from c": 1.74}, "birefringence_at_long_wavelengths": 0.033, "birefringence_at_589_nm": 0.035, "abbe_number": 57, "onset_of_direct_absorption_at_1_per_μm_eV": 4.17, "onset_above_band_gap_eV": 0.62, "onset_of_direct_absorption_at_10_per_μm_eV": 7.48, "direct_absorption_at_589_nm_per_μm": 0, "efficiency_of_an_ideal_solar_cell_0.5_μm_thick_by_direct_absorption_percent": 0.1}, "structure": {"cell": {"a": 10.078, "b": 8.81, "c": 5.287, "beta": 111.5}, "sites": [["Mg", "4e", 0, 0.0984, 0.25], ["V", "4e", 0, 0.7298, 0.25], ["Si", "8f", 0.2106, 0.4099, 0.2077], ["O", "8f", 0.1172, 0.0885, 0.6669], ["O", "8f", 0.1284, 0.2522, 0.1716], ["O", "8f", 0.1533, 0.471, 0.8867]], "relaxed_in": "r²SCAN+U (U = 1 eV on V)", "starting_structure": "a calculated one from the Alexandria database"}, "ground_state": {"method": "r²SCAN+U", "program": "dft", "energy_above_hull_meV_per_atom": 29, "magnetic_order": "antiferromagnetic"}, "notes_on_the_results": {"notes": ["Every transition is moved up by 0.87 eV, which makes the least direct gap 3.59 eV, as in HSE06. The band gap in HSE06 is 3.56 eV, and without phonons nothing is absorbed between the two.", "The transition across r²SCAN+U's least direct gap is weak: its Kane energy 2|p|²/m is 0.01 eV, as a mean over polarisations. That is summed over the 2 transitions within about 0.03 eV of the lowest. No transition at that point up to 3.0 eV higher has a mean Kane energy of 1 eV.", "Direct absorption that is under 1 per μm, but can still matter in a thick piece, begins at the least direct gap of 3.59 eV.", "Some polarisation reaches 1 per μm at 4.15 eV, and at 4.27 eV all of them do, a spread of 0.13 eV. The first polarisation lies at 50° from c and the last at 33° from a, 87° apart.", "Up to 11 eV, the mean ε₂, smoothed by 0.1 eV, has peaks of 0.16 at 4.4 eV, 2.6 at 8.7 eV and 2.6 at 9.8 eV.", "The remaining notes are on the crystal's structure and ground state.", "Another structure of this formula, one from the Materials Project in space group Pbca, lies 13 meV per atom below the crystal."]}, "run_times": {"this_property": ["HSE06 single point with band energies (40 atoms, 18 k-points, bands at 7 k-points, spin-polarised): 74 s on 16 vCPUs (AMD EPYC).", "r²SCAN+U single point with independent-particle optics (40 atoms, 112 k-points, 56-point k-mesh for the optics, 256 bands, k·p interpolation between the k-points, spin-polarised): 2.3 min on 16 vCPUs (AMD EPYC).", "r²SCAN+U single point with independent-particle optics (40 atoms, 112 k-points, 1 k-point for the optics, 78 empty bands, spin-polarised): 74 s on 16 vCPUs (AMD EPYC).", "Together these used 76 vCPU-minutes."]}}